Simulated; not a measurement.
{"series": "CH3N*, on the clean faces of conductors", "what_changes": "the face", "about": "These values are gathered from the members' own records, and the series may have further members that aren't given here. A pair of members is compared in the methods that have both. The methods disagree on it if two put it in opposite orders, each by more than any stated margin, and it's otherwise too close to tell if one is within that margin. Signs are counted likewise. A percentage is null where the mean size is within the margin. Agreement between methods doesn't show that they're right.", "quantities": [{"quantity": "the energy of CH4(g) + NH3(g) → CH3N* + 2 H2(g), in eV", "methods_and_checks": ["Plane-wave PAW DFT. rev-vdW-DF2 made the structures and vibrations, from starts that learned potentials proposed, and r²SCAN+rVV10, optB88-vdW and RPBE are single points on those structures. optB88-vdW is close kin to rev-vdW-DF2, so their agreement shows little, and RPBE has no dispersion, so it binds large fragments too weakly. A star marks what is adsorbed. Each fragment is alone in its cell on a clean face, where a film that grows is crowded and rough. Energies are electronic, with no zero-point energy unless they say so. Against 9 binding energies of H, O and small molecules on Ru, Rh and Ir, derived from measurements, the mean absolute error was 0.33 eV (29% of the mean size) in rev-vdW-DF2, 0.49 (43%) in r²SCAN+rVV10, 0.33 (29%) in optB88-vdW and 0.29 (25%) in RPBE. In rev-vdW-DF2, all of them were too strong. RPBE's error is mostly that of NH₃ and two alkanes, which it binds too weakly or not at all. In rev-vdW-DF2, 7 differences between them of over 0.2 eV (0.61 on average) were 25% off, and 100% had the right sign. So rev-vdW-DF2 missed our pass mark (0.2 eV and 25%, with differences under 50% off and 85% right in sign). Trends between faces are barely tested. No measured case had a halogen, a precursor or a large ligand, or was on Mo or a compound."], "members": [{"member": "Al₃Sc(111)", "rev-vdW-DF2": -0.31, "r²SCAN+rVV10": -0.22, "optB88-vdW": -0.43, "RPBE": 0.54}, {"member": "Al₃Ta(110)", "rev-vdW-DF2": -0.02, "r²SCAN+rVV10": 0.13, "optB88-vdW": -0.15, "RPBE": 0.79}, {"member": "Al₃Ti(110)", "rev-vdW-DF2": -0.14, "r²SCAN+rVV10": 0.0, "optB88-vdW": -0.28, "RPBE": 0.67}, {"member": "C49-TiSi₂(021)", "rev-vdW-DF2": -0.03, "r²SCAN+rVV10": 0.15, "optB88-vdW": -0.11, "RPBE": 0.83}, {"member": "C54-TiSi₂(111)", "rev-vdW-DF2": 0.28, "r²SCAN+rVV10": 0.46, "optB88-vdW": 0.21, "RPBE": 1.1}, {"member": "C54-TiSi₂(131)", "rev-vdW-DF2": -0.42, "r²SCAN+rVV10": -0.33, "optB88-vdW": -0.51, "RPBE": 0.35}, {"member": "Co(0001)", "rev-vdW-DF2": 0.34, "r²SCAN+rVV10": 0.66, "optB88-vdW": 0.31, "RPBE": 1.24}, {"member": "CoAl(110)", "rev-vdW-DF2": 0.24, "r²SCAN+rVV10": 0.34, "optB88-vdW": 0.18, "RPBE": 1.08}, {"member": "CoSi(100)", "rev-vdW-DF2": 0.59, "r²SCAN+rVV10": 0.73, "optB88-vdW": 0.5, "RPBE": 1.38}, {"member": "CoSi₂(110)", "rev-vdW-DF2": 0.09, "r²SCAN+rVV10": 0.17, "optB88-vdW": -0.01, "RPBE": 0.78}, {"member": "CoSi₂(111)", "rev-vdW-DF2": 1.09, "r²SCAN+rVV10": 1.2, "optB88-vdW": 1.03, "RPBE": 1.76}, {"member": "CsCl-type RuSi(110)", "rev-vdW-DF2": 0.58, "r²SCAN+rVV10": 0.69, "optB88-vdW": 0.54, "RPBE": 1.51}, {"member": "Cu(111)", "rev-vdW-DF2": 1.54, "r²SCAN+rVV10": 1.54, "optB88-vdW": 1.48, "RPBE": 2.3}, {"member": "D0₂₃-ZrAl₃(110)", "rev-vdW-DF2": -0.11, "r²SCAN+rVV10": 0.03, "optB88-vdW": -0.25, "RPBE": 0.68}, {"member": "HfN(100)", "rev-vdW-DF2": 0.69, "r²SCAN+rVV10": 0.57, "optB88-vdW": 0.45, "RPBE": 0.99}, {"member": "HfSi(210)", "rev-vdW-DF2": -0.26, "r²SCAN+rVV10": -0.14, "optB88-vdW": -0.34, "RPBE": 0.58}, {"member": "Ir(111)", "rev-vdW-DF2": 0.34, "r²SCAN+rVV10": 0.41, "optB88-vdW": 0.34, "RPBE": 1.18}, {"member": "IrAl(110)", "rev-vdW-DF2": 0.68, "r²SCAN+rVV10": 0.79, "optB88-vdW": 0.63, "RPBE": 1.54}, {"member": "IrSi(011)", "rev-vdW-DF2": 1.19, "r²SCAN+rVV10": 1.26, "optB88-vdW": 1.2, "RPBE": 2.06}, {"member": "MnP-type RhSi(011)", "rev-vdW-DF2": 1.37, "r²SCAN+rVV10": 1.55, "optB88-vdW": 1.29, "RPBE": 2.06}, {"member": "Mo(110)", "rev-vdW-DF2": -0.68, "r²SCAN+rVV10": -0.62, "optB88-vdW": -0.73, "RPBE": 0.11}, {"member": "Mo(111)", "rev-vdW-DF2": -0.08, "r²SCAN+rVV10": 0.0, "optB88-vdW": -0.08, "RPBE": 0.89}, {"member": "Mo(321)", "rev-vdW-DF2": -0.54, "r²SCAN+rVV10": -0.51, "optB88-vdW": -0.58, "RPBE": 0.2}, {"member": "Mo₃Si(110)", "rev-vdW-DF2": 0.37, "r²SCAN+rVV10": 0.59, "optB88-vdW": 0.31, "RPBE": 1.16}, {"member": "Mo₅Si₃(110)", "rev-vdW-DF2": -0.22, "r²SCAN+rVV10": -0.1, "optB88-vdW": -0.27, "RPBE": 0.65}, {"member": "NbSi₂(10-12)", "rev-vdW-DF2": -0.16, "r²SCAN+rVV10": -0.06, "optB88-vdW": -0.24, "RPBE": 0.69}, {"member": "Ni(111)", "rev-vdW-DF2": 0.43, "r²SCAN+rVV10": 0.61, "optB88-vdW": 0.4, "RPBE": 1.26}, {"member": "NiAl(100)", "rev-vdW-DF2": -0.01, "r²SCAN+rVV10": 0.19, "optB88-vdW": -0.21, "RPBE": 0.66}, {"member": "NiAl(110)", "rev-vdW-DF2": 0.54, "r²SCAN+rVV10": 0.63, "optB88-vdW": 0.41, "RPBE": 1.32}, {"member": "NiSi(010)", "rev-vdW-DF2": -0.03, "r²SCAN+rVV10": 0.0, "optB88-vdW": -0.1, "RPBE": 0.72}, {"member": "NiSi(111)", "rev-vdW-DF2": 0.11, "r²SCAN+rVV10": 0.15, "optB88-vdW": 0.03, "RPBE": 0.87}, {"member": "NiSi₂(111)", "rev-vdW-DF2": 1.3, "r²SCAN+rVV10": 1.61, "optB88-vdW": 1.17, "RPBE": 2.02}, {"member": "Ni₂Al₃(10-11)", "rev-vdW-DF2": -0.3, "r²SCAN+rVV10": -0.22, "optB88-vdW": -0.43, "RPBE": 0.41}, {"member": "Pt(111)", "rev-vdW-DF2": 0.76, "r²SCAN+rVV10": 0.73, "optB88-vdW": 0.77, "RPBE": 1.67}, {"member": "PtSi(011)", "note": "It moves an atom of the slab by 1.42 Å, so it doesn't simply lie on the face as that was cut.", "rev-vdW-DF2": 1.0, "r²SCAN+rVV10": 1.05, "optB88-vdW": 0.87, "RPBE": 1.56}, {"member": "Rh(111)", "rev-vdW-DF2": 0.33, "r²SCAN+rVV10": 0.39, "optB88-vdW": 0.31, "RPBE": 1.15}, {"member": "RhAl(110)", "rev-vdW-DF2": 0.67, "r²SCAN+rVV10": 0.77, "optB88-vdW": 0.55, "RPBE": 1.44}, {"member": "Ru(0001)", "rev-vdW-DF2": -0.16, "r²SCAN+rVV10": -0.1, "optB88-vdW": -0.17, "RPBE": 0.7}, {"member": "Ru(10-11)", "rev-vdW-DF2": -0.32, "r²SCAN+rVV10": -0.24, "optB88-vdW": -0.31, "RPBE": 0.49}, {"member": "Ru(10-15)", "rev-vdW-DF2": -0.02, "r²SCAN+rVV10": 0.08, "optB88-vdW": -0.01, "RPBE": 0.74}, {"member": "RuAl(100)", "rev-vdW-DF2": 0.65, "r²SCAN+rVV10": 0.89, "optB88-vdW": 0.53, "RPBE": 1.37}, {"member": "RuAl(110)", "rev-vdW-DF2": 0.15, "r²SCAN+rVV10": 0.19, "optB88-vdW": 0.1, "RPBE": 1.01}, {"member": "ScSi(010)", "rev-vdW-DF2": 0.49, "r²SCAN+rVV10": 0.67, "optB88-vdW": 0.37, "RPBE": 1.3}, {"member": "TaSi₂(10-12)", "rev-vdW-DF2": -0.25, "r²SCAN+rVV10": -0.11, "optB88-vdW": -0.36, "RPBE": 0.66}, {"member": "TiN(100)", "rev-vdW-DF2": 1.33, "r²SCAN+rVV10": 1.31, "optB88-vdW": 1.13, "RPBE": 1.67}, {"member": "TiSi(210)", "rev-vdW-DF2": -0.13, "r²SCAN+rVV10": 0.01, "optB88-vdW": -0.21, "RPBE": 0.71}, {"member": "Ti₅Si₃(0001)", "note": "It has no spin in r²SCAN+rVV10, which would make the slab a stronger magnet. Its energy includes rev-vdW-DF2's change with spin less the clean slab's, of -0.02 eV. It had the program's warning on its electronic state: unconfirmed state.", "rev-vdW-DF2": -1.35, "r²SCAN+rVV10": -1.3, "optB88-vdW": -1.37, "RPBE": -0.34}, {"member": "W(110)", "rev-vdW-DF2": -0.83, "r²SCAN+rVV10": -0.83, "optB88-vdW": -0.86, "RPBE": -0.03}, {"member": "ZrSi₂(021)", "rev-vdW-DF2": -0.14, "r²SCAN+rVV10": 0.03, "optB88-vdW": -0.24, "RPBE": 0.7}, {"member": "hexagonal MoSi₂(10-11)", "rev-vdW-DF2": 0.16, "r²SCAN+rVV10": 0.3, "optB88-vdW": 0.06, "RPBE": 0.98}, {"member": "tetragonal MoSi₂(110)", "rev-vdW-DF2": -0.12, "r²SCAN+rVV10": -0.04, "optB88-vdW": -0.18, "RPBE": 0.69}, {"member": "tetragonal MoSi₂(112)", "rev-vdW-DF2": 0.2, "r²SCAN+rVV10": 0.35, "optB88-vdW": 0.12, "RPBE": 1.03}, {"member": "tetragonal WSi₂(112)", "rev-vdW-DF2": 0.22, "r²SCAN+rVV10": 0.36, "optB88-vdW": 0.14, "RPBE": 1.06}, {"member": "β-Mo₂N(001)", "rev-vdW-DF2": 0.05, "r²SCAN+rVV10": 0.27, "optB88-vdW": -0.01, "RPBE": 0.93}, {"member": "γ-TiAl(110)", "rev-vdW-DF2": -0.09, "r²SCAN+rVV10": 0.03, "optB88-vdW": -0.17, "RPBE": 0.81}, {"member": "δ-Ni₂Si(100)", "rev-vdW-DF2": 0.83, "r²SCAN+rVV10": 0.92, "optB88-vdW": 0.76, "RPBE": 1.54}, {"member": "ε-TaN(10-11)", "rev-vdW-DF2": -0.79, "r²SCAN+rVV10": -0.75, "optB88-vdW": -0.9, "RPBE": -0.02}, {"member": "η₂-CuAl(001)", "rev-vdW-DF2": 0.57, "r²SCAN+rVV10": 0.88, "optB88-vdW": 0.37, "RPBE": 1.22}, {"member": "θ-CuAl₂(001)", "rev-vdW-DF2": -0.37, "r²SCAN+rVV10": -0.32, "optB88-vdW": -0.51, "RPBE": 0.27}, {"member": "θ-CuAl₂(101)", "rev-vdW-DF2": 0.24, "r²SCAN+rVV10": 0.39, "optB88-vdW": 0.1, "RPBE": 0.89}], "agreement": {"margin": 0.05, "all methods but RPBE": {"on_each_member's_sign": {"agree": 45, "disagree": 3, "too_close_to_tell": 12}, "on_each_pair's_order": {"agree": 1575, "disagree": 31, "too_close_to_tell": 164}}, "all methods": {"on_each_member's_sign": {"agree": 31, "disagree": 23, "too_close_to_tell": 6}, "on_each_pair's_order": {"agree": 1530, "disagree": 54, "too_close_to_tell": 186}}, "r²SCAN+rVV10 against rev-vdW-DF2": {"on_each_member's_sign": {"agree": 47, "disagree": 0, "too_close_to_tell": 13}, "on_each_pair's_order": {"agree": 1611, "disagree": 15, "too_close_to_tell": 144}, "mean_difference": 0.111, "mean_absolute_difference_as_percent_of_the_mean_size": 25.6, "mean_absolute_difference_in_changes_between_members_as_percent_of_their_mean_size": 13.7}, "optB88-vdW against rev-vdW-DF2": {"on_each_member's_sign": {"agree": 52, "disagree": 0, "too_close_to_tell": 8}, "on_each_pair's_order": {"agree": 1634, "disagree": 4, "too_close_to_tell": 132}, "mean_difference": -0.0817, "mean_absolute_difference_as_percent_of_the_mean_size": 18.2, "mean_absolute_difference_in_changes_between_members_as_percent_of_their_mean_size": 9.6}, "RPBE against rev-vdW-DF2": {"on_each_member's_sign": {"agree": 33, "disagree": 19, "too_close_to_tell": 8}, "on_each_pair's_order": {"agree": 1580, "disagree": 30, "too_close_to_tell": 160}, "mean_difference": 0.784, "mean_absolute_difference_as_percent_of_the_mean_size": 172.3, "mean_absolute_difference_in_changes_between_members_as_percent_of_their_mean_size": 18.6}}}]}